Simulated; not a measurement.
{"material": "amorphous Ta₇₁Ni₁₈Ti₁₁", "nominal_atomic_percent": {"Ni": 18.0, "Ta": 71.0, "Ti": 11.0}, "how_its_cells_were_made": "The learned potential PET-MAD-S 1.6 cooled 6 melts of about 100 atoms (starting temperature 2600 to 2700 K) at 20 to 21 K/ps, with its pressure corrected to DFT's, to 45% of their starting temperature, and then to 300 K in a few ps. VASP, in r²SCAN at one k-point, without spin, then relaxed each glass's atoms and volume at 0 K. So fast a quench leaves more disorder than a real glass has, and the composition may really crystallise or unmix.", "cell": "Number 5 of 6. One cell's values scatter about the glass's.", "atoms_in_the_cell": {"Ni": 18, "Ta": 70, "Ti": 11}, "structure": {"method": "A learned potential's quench, relaxed in r²SCAN by VASP.", "cubic_cell_side_angstrom": 11.882, "positions_angstrom": {"Ni": [[0.62, 9.07, 7.2], [7.12, 0.8, 7.18], [4.3, 9.61, 5.52], [5.22, 2.99, 4.4], [10.07, 2.66, 4.84], [1.38, 3.85, 7.39], [1.7, 1.52, 8.21], [2.07, 7.43, 10.24], [11.48, 2.46, 2.71], [0.52, 5.75, 10.68], [11.11, 9.85, 9.4], [3.93, 10.56, 10.61], [0.86, 1.72, 0.45], [2.06, 5.5, 8.84], [10.94, 7.57, 6.01], [8.42, 7.78, 6.57], [3.26, 4.57, 4.52], [4.06, 7.01, 5.38]], "Ta": [[2.03, 8.52, 5.09], [6.74, 10.8, 9.87], [0.74, 3.82, 4.72], [4.71, 4.16, 2.21], [7.82, 1.1, 11.55], [5.62, 1.34, 2.14], [11.56, 8.45, 11.43], [7.86, 3.88, 4.24], [11.73, 10.32, 4.83], [8.63, 3.72, 10.53], [4.69, 9.78, 7.98], [8.74, 6.67, 4.23], [6.37, 4.56, 8.73], [7.06, 5.43, 6.19], [10.53, 10.12, 1.96], [5.28, 6.82, 0.95], [11.62, 7.27, 8.69], [4.8, 0.35, 5.59], [0.69, 1.04, 5.21], [3.87, 3.15, 9.31], [1.39, 6.06, 6.28], [0.59, 10.93, 11.79], [4.4, 0.49, 8.36], [4.07, 5.1, 6.99], [2.98, 2.07, 3.45], [10.3, 5.12, 6.03], [10.95, 3.77, 0.26], [5.76, 5.98, 3.75], [5.0, 0.85, 11.17], [9.96, 9.56, 7.1], [7.38, 0.98, 4.49], [2.79, 6.47, 2.85], [8.83, 5.98, 8.37], [0.78, 0.18, 2.52], [3.0, 7.76, 7.78], [3.32, 2.47, 0.49], [2.38, 11.01, 6.78], [8.01, 11.39, 1.89], [7.2, 8.34, 2.55], [6.36, 8.22, 5.2], [11.84, 11.57, 7.89], [7.1, 6.34, 10.63], [3.25, 11.4, 1.34], [4.36, 6.06, 9.81], [3.01, 5.24, 0.02], [11.83, 6.84, 3.89], [10.36, 0.91, 0.8], [7.16, 10.36, 6.76], [1.9, 9.76, 9.45], [4.21, 8.73, 2.93], [5.67, 10.14, 0.78], [8.64, 8.64, 9.37], [5.89, 3.76, 11.56], [7.98, 8.56, 0.07], [1.27, 9.12, 2.37], [9.13, 0.16, 8.79], [5.74, 2.77, 6.72], [1.55, 4.03, 1.98], [1.31, 3.43, 10.39], [8.59, 3.11, 7.37], [11.3, 2.36, 7.25], [7.8, 5.4, 1.52], [10.98, 4.4, 8.96], [0.54, 6.41, 1.13], [9.6, 0.29, 6.15], [9.9, 6.25, 11.06], [9.93, 7.43, 1.89], [6.71, 1.95, 9.32], [8.81, 9.86, 4.38], [5.91, 10.69, 3.66]], "Ti": [[10.09, 0.5, 3.54], [2.72, 11.06, 4.07], [10.29, 4.68, 2.93], [2.95, 2.38, 6.36], [6.15, 7.39, 8.0], [2.23, 0.72, 10.32], [2.91, 8.42, 0.3], [5.2, 8.52, 10.48], [8.44, 2.53, 2.02], [9.6, 10.65, 11.14], [11.08, 1.64, 10.09]]}}, "density": {"method": "The volume that VASP's r²SCAN gave after the learned potential's quench.", "known_error": "Against 31 measured amorphous metals it was 3% high on average, and its root-mean-square error in a change was 9%.", "g_per_cm3": 14.1}, "resistivity": {"method": "Calculated by the Kubo–Greenwood formula, in r²SCAN without spin, by our plane-wave PAW DFT code, at 500 eV on a shifted 3×3×3 mesh. The formula's delta function is broadened to a half-width of 0.1 eV at 1/e of its height. The conductivity is averaged over the axes. The structure is VASP's relaxed one, with no thermal motion, so the temperature enters only by the Fermi function. Spin–orbit coupling, localisation beyond the cell, and a real sample's impurities, voids and surfaces are left out.", "known_error": "It narrowly missed our bar on 93 measured amorphous metals with under 40% of Mn, Fe and Co. It was about 10% low on average, and the root-mean-square error of the logarithm was 26% (32% among films), against 53% for one constant. By a split made afterwards, the 71 that are based on transition metals give 21% against 28%, with 83% of clearly different pairs in the right order, where our bar is 85%. All ten that measure over 300 µΩ cm came out at 0.4 to 0.7 of that. Only one of the 93 held nitrogen, and none was a boride or phosphide of an early transition metal.", "cautions": ["Some of these results are doubtful; see the notes after them."], "at_300_k_microohm_cm": 166.0, "at_other_broadenings_microohm_cm": {"0.05 eV": 165.0, "0.2 eV": 154.0, "0.4 eV": 144.0}, "notes_on_the_results": {"cautions": ["In this cell, the program found no broadening at which the conductivity is level at 300 K.", "Among the checked alloys that were calculated at 100 to 200 µΩ cm, one constant did as well as this method (22%), so a small difference from another such alloy may not be real."]}}, "density_of_states": {"method": "Our sums over the same levels, in r²SCAN without spin, by our plane-wave PAW DFT code, each broadened by exp(−x²/s²) with s = 0.15 eV, and counting both spins.", "known_error": "It wasn't checked against measurements. A measured Sommerfeld coefficient is larger than the bare one, by the electrons' coupling to vibrations and spins.", "at_the_fermi_level_per_ev_and_atom": 0.84}, "run_times": ["r²SCAN ground state and Kubo–Greenwood sums in our DFT code (99 atoms): 393 s on 16 vCPUs (AMD EPYC)."]}